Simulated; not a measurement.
{"formula": "Ni3Pd2Ga8", "space_group": "Cmmm", "property": "relaxed structure and formation energy", "method": {"name": "r²SCAN", "program": "dft", "known_error": "On alloys and other crystals with few anions or none in our tests, it missed measured formation enthalpies by 0.05 eV per atom and volumes by 1.5% on average. Its competing phases and elements may have used any of our builds. Put on one zero, their energies agreed within 0.13 meV per atom in nine of ten, but about one magnetic run in fifty ended in another state."}, "notes": ["A learned potential took the relaxation's first steps, and DFT finished it. No distortion of lower symmetry was looked for, except any that an order of spins or orbitals brings, so the crystal may be unstable against one.", "The hull is built from a list of measured and predicted phases of these elements, in the same method. Most of those were relaxed by a learned potential and then loosely by DFT, which in a few left the potential's cell as it was.", "In our tests the cohesive energies of 22 transition metals missed by 0.4 eV per atom on average, and a compound carries its elements' errors in proportion.", "The states at the Fermi level are averaged over about 0.1 eV.", "A label such as Ni1 counts that element's sites, in the structure's order.", "Our list of phases has no other structure of this formula, so none was compared."], "structure": {"cell": {"a": 7.989, "b": 12.176, "c": 4.006}, "sites": [["Ni", "2a", 0, 0, 0], ["Ni", "4h", 0.2394, 0, 0.5], ["Pd", "4i", 0, 0.2521, 0], ["Ga", "4j", 0, 0.1257, 0.5], ["Ga", "4j", 0, 0.3881, 0.5], ["Ga", "8p", 0.2434, 0.3818, 0]], "relaxed_in": "r²SCAN", "before_relaxation": {"source": "a calculated one from the Alexandria database", "space_group": "Cmmm", "cell": {"a": 8.019, "b": 12.597, "c": 4.022}, "sites": [["Ni", "2a", 0, 0, 0], ["Ni", "4h", 0.2359, 0, 0.5], ["Pd", "4i", 0, 0.2551, 0], ["Ga", "4j", 0, 0.1276, 0.5], ["Ga", "4j", 0, 0.3908, 0.5], ["Ga", "8p", 0.2455, 0.3816, 0]]}}, "values": {"formation_energy_eV_per_atom": -0.393, "energy_above_hull_meV_per_atom": 63, "cohesive_energy_eV_per_atom": 3.84, "band_gap_eV": 0.0, "states_at_fermi_level_per_eV_per_atom": 0.35, "unenhanced_sommerfeld_coefficient_mJ_per_K2_per_mol_of_atoms": 0.83, "density_g_per_cm3": 8.07, "volume_Å3_per_atom": 14.99, "magnetic_order": "none", "dimensions_of_bonding": 3, "is_polar": false, "nearest_neighbours_Å": {"Ni–Ga": 2.45, "Pd–Ga": 2.51}, "neighbours": {"Ni1": "8 Ga (4 at 2.50 and 4 at 2.52 Å) and 4 Ni at 2.77 Å", "Ni2": "8 Ga (2 at 2.45, 4 at 2.47 and 2 at 2.49 Å) and 2 Ni at 2.77 Å", "Pd": "8 Ga at 2.51 to 2.62 Å [cube]", "Ga1": "4 Ni (2 at 2.45 and 2 at 2.52 Å), 2 Pd at 2.53 Å and 6 Ga (4 at 2.87, 1 at 3.06 and 1 at 3.19 Å)", "Ga2": "2 Ni at 2.49 Å, 2 Pd at 2.60 Å and 6 Ga (1 at 2.73, 4 at 2.79 and 1 at 3.19 Å)", "Ga3": "3 Ni (2 at 2.47 and 1 at 2.50 Å), 2 Pd at 2.51 and 2.62 Å and 6 Ga at 2.79 to 3.21 Å"}, "shortest_distances_of_other_pairs_Å": {"Ni–Pd": 3.07, "Pd–Pd": 3.99}, "lowest_mixture_of_other_formulas": [{"formula": "Ni3Ga7", "space_group": "R-3m", "share_of_atoms": 0.462, "formation_energy_eV_per_atom": -0.337, "structure_is_from": "our own calculations"}, {"formula": "PdGa", "space_group": "P2_13", "share_of_atoms": 0.308, "formation_energy_eV_per_atom": -0.656, "structure_is_from": "the Materials Project"}, {"formula": "Ni2Ga3", "space_group": "P-3m1", "share_of_atoms": 0.231, "formation_energy_eV_per_atom": -0.426, "structure_is_from": "the Materials Project"}], "energy_above_that_mixture_meV_per_atom": 63}, "notes_on_the_results": {"notes": ["The formation energy is relative to ferromagnetic fcc Ni, fcc Pd (ferromagnetic in r²SCAN, unlike the real metal; the moments lower that metal by about 10 meV per Pd atom) and α-Ga.", "No lower state came from starting with parallel or opposed spins."]}, "run_times": {"relaxation_and_ground_state": ["The learned potential PET-OMat, first guess at the structure, which DFT may not use (13 atoms): 10 s on 4 vCPUs (AMD EPYC).", "r²SCAN single point, 8 runs (13 atoms): from 18 s (192 k-points, light settings) to 39 s (168 k-points, spin-polarised, light settings) on 4 vCPUs (Intel Xeon), summing to 3.5 min.", "r²SCAN single point, 5 runs: from 18 s (26 atoms, 84 k-points, spin-polarised, light settings) to 32 s (26 atoms, 160 k-points, spin-polarised, light settings) on 16 vCPUs, summing to 2.1 min.", "r²SCAN relaxation, 2 runs (13 atoms): 8 s (180 k-points, 6 steps) and 14 s (448 k-points, 5 steps) on 16 vCPUs (AMD EPYC).", "r²SCAN single point with band energies (13 atoms, 250 k-points, bands at 196 k-points): 26 s on 16 vCPUs (Intel Xeon).", "Together these used 61 vCPU-minutes."]}}